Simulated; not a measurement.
{"formula": "Ba4ZnO", "space_group": "Cmcm", "property": "magnetic moments under pressure", "method": {"name": "r²SCAN, from cells of slightly less and more volume with the shape and atoms relaxed, at 0 K", "program": "dft", "known_error": "In our tests of r²SCAN on three strongly magnetic metals, the net moment's fall with pressure was within 12% of the measured one in two of them, but three times too small in YFe₂, and in 29 crystals whose d ln m/d ln V was 1 or more, another meta-GGA found no magnetic order in half, and typically differed by a factor of two in the rest."}, "caution": "The crystal's structure or ground state is in some doubt; see the notes after the results.", "structure": {"cell": {"a": 10.494, "b": 9.307, "c": 11.026}, "sites": [["Ba", "8f", 0, 0.2184, 0.0548], ["Ba", "8g", 0.1887, 0.5238, 0.25], ["Zn", "4c", 0, 0.8795, 0.25], ["O", "4c", 0, 0.359, 0.25]], "relaxed_in": "r²SCAN", "starting_structure": "a calculated one from the Alexandria database"}, "values": {"log_moment_slope_with_log_volume": -0.6, "hydrostatic_bulk_modulus_GPa": 11.9}, "ground_state": {"method": "r²SCAN", "program": "dft", "energy_above_hull_meV_per_atom": 48, "magnetic_order": "antiferromagnetic"}, "notes_on_the_results": {"notes": ["With 2% less and more volume (steps of 0.02 in ln V), and the shape and atoms relaxed, in the same magnetic order, the pressure changes by +0.24 and −0.23 GPa, which is a bulk modulus of 11.9 GPa. Each 1% of volume changes a by 0.45%, b by 0.50% and c by 0.05%.", "The integral of the spin density's size, which is 0.34 μB per atom, changes by +1.10% when squeezed and by −1.32% when stretched, so d ln m/d ln V is −0.60.", "The remaining notes are on the crystal's structure and ground state.", "Only some starts reach its moments, and DFT often gives such a metal moments that the real one lacks, so this one's may not be real.", "In its magnetic order, a distortion strains the crystal by up to 0.8% and shifts atoms by up to 0.09 Å, which is averaged out in the structure that is given."]}, "run_times": {"this_property": ["r²SCAN relaxation in a fixed cell, 11 runs (24 atoms, 96 k-points, spin-polarised): from 2.9 min (1 step) to 9.7 min (5 steps) on 16 vCPUs (AMD EPYC), summing to 71 min."]}}